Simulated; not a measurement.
{"formula": "WNi2Rh3", "space_group": "Cmmm", "property": "orbital make-up of the electronic states", "method": {"name": "r²SCAN, with Löwdin's projections of the states", "program": "our DFT code", "known_error": "In our tests on 61 crystals, our DFT code and VASP agreed within 0.05 eV on a centre and 1 point on a share nine times in ten, but another choice of orbitals often changes a share by 10 to 60% of itself, and typically moves a centre by 0.1 eV, or by 0.3 for an early metal's d and 0.7 for a metal's p."}, "notes": ["Our DFT code projects the states on free atoms' orbitals, made orthogonal by Löwdin's method, and our own script averages over energy, so counts and shares are approximate.", "A shell's centre is the mean energy of the middle 80% of its filled states, over all its element's atoms, and its marks are the means around their 10% and 90% points. Its count includes its share of the bonds, so a formally empty shell has one too.", "Energies are from the Fermi level, and states are counted down to −12 eV, or −17 for W 5d. A shell may have gaps between its marks, so its centre is a mean and needn't be a level. Weight in a distant band can pull a mark far out, and the centre too.", "Densities of states are of both spins, and are converged to about 5%, except beside narrow peaks and in dips. Those at the Fermi level are averaged over about 0.1 eV, so beside a steep edge they take in its tail.", "The rest of the states lies in shells that aren't named, such as most elements' outer s, or in no orbital, as between the atoms. Most metals' empty p shells aren't projected on, so their neighbours' counts and shares take in part of that weight.", "These states are calculated without spin–orbit coupling, which would split W 5d.", "The remaining notes are on the crystal's structure and ground state.", "r²SCAN can give a metal moments that are too large, or that the real one lacks, and can choose the wrong order."], "values": {"filled_shells": {"W 5d": {"electrons_per_atom": 4.8, "centre_eV": -3.78, "lower_mark_eV": -5.9, "upper_mark_eV": -1.1}, "Ni 3d": {"electrons_per_atom": 8.7, "centre_eV": -2.09, "lower_mark_eV": -4.2, "upper_mark_eV": -0.7}, "Rh 4d": {"electrons_per_atom": 8.3, "centre_eV": -3.24, "lower_mark_eV": -5.5, "upper_mark_eV": -0.9}}, "states_at_the_fermi_level_per_eV_per_atom": 0.78, "mean_states_per_eV_per_atom_in_ranges_from_the_fermi_level": {"−1.5 to 0 eV": 1.34, "−0.3 to 0 eV": 0.77, "0 to 0.3 eV": 0.81, "0 to 1.5 eV": 0.79}, "shares_at_the_fermi_level_percent": {"Rh 4d": 43, "Ni 3d": 33, "W 5d": 14, "the rest": 10}, "states_at_the_fermi_level_per_eV_per_atom_of_its_element": {"W 5d": 0.64, "Ni 3d": 0.77, "Rh 4d": 0.67}}, "structure": {"cell": {"a": 3.819, "b": 11.247, "c": 3.647}, "sites": [["W", "2a", 0, 0, 0], ["Ni", "4i", 0, 0.3382, 0], ["Rh", "2c", 0.5, 0, 0.5], ["Rh", "4j", 0, 0.168, 0.5]], "relaxed_in": "r²SCAN", "starting_structure": "a calculated one from the Alexandria database"}, "ground_state": {"method": "r²SCAN", "program": "our DFT code", "energy_above_hull_meV_per_atom": 68, "magnetic_order": "ferromagnetic"}, "notes_on_the_results": {"notes": ["Within 1.5 eV of the Fermi level the density of states, per eV and atom and averaged over about 0.1 eV, is highest (1.92) at −1.25 eV. Within 1.5 eV of the Fermi level it is lowest (0.55) at +0.80 eV."]}, "run_times": {"this_property": ["Our DFT code, r²SCAN single point with density of states (6 atoms, 10×10×10 k-mesh, 18×18×18 k-mesh for the density of states, spin-polarised): 1.7 min on 16 vCPUs (Intel Xeon)."]}}